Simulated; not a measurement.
{"formula": "Li2Cd2SbP", "space_group": "R3m", "property": "relaxed structure and formation energy", "method": {"name": "r²SCAN", "program": "dft", "known_error": "On compounds other than oxides and halides in our tests, it missed measured formation enthalpies by 0.06 eV per atom and volumes by 1.6% on average. Its competing phases and elements may have used any of our builds. Put on one zero, their energies agreed within 0.13 meV per atom in nine of ten, but about one magnetic run in fifty ended in another state."}, "notes": ["A learned potential took the relaxation's first steps, and DFT finished it. No distortion of lower symmetry was looked for, except any that an order of spins or orbitals brings, so the crystal may be unstable against one.", "The hull is built from a list of measured and predicted phases of these elements, in the same method. Most of those were relaxed by a learned potential and then loosely by DFT, which in a few left the potential's cell as it was.", "A label such as Li1 counts that element's sites, in the structure's order.", "Our list of phases has no other structure of this formula, so none was compared.", "With spin–orbit coupling a gap in r²SCAN is usually too narrow, so it needn't be nearer the real one than the gap without."], "caution": "Some of these results are doubtful; see the notes after them.", "values": {"formation_energy_eV_per_atom": -0.491, "energy_above_hull_meV_per_atom": 35, "cohesive_energy_eV_per_atom": 2.36, "band_gap_eV": 0.15, "gap_is_direct": true, "least_direct_gap_eV": 0.15, "density_g_per_cm3": 4.97, "volume_Å3_per_atom": 21.81, "magnetic_order": "none", "formation_energy_with_spin_orbit_eV_per_atom": -0.491, "band_gap_with_spin_orbit_eV": 0.0, "states_at_fermi_level_with_spin_orbit_per_eV_per_atom": 0.001, "dimensions_of_bonding": 3, "is_polar": true, "nearest_neighbours_Å": {"Li–P": 2.61, "Cd–P": 2.63, "Li–Sb": 2.82}, "neighbours": {"Li1": "1 P at 2.61 Å, 3 Sb at 2.82 Å and 6 Cd (3 at 3.18 and 3 at 3.38 Å)", "Li2": "3 P at 2.74 Å, 1 Sb at 2.89 Å and 6 Cd (3 at 3.07 and 3 at 3.18 Å)", "Cd1": "1 P at 2.63 Å, 3 Sb at 2.82 Å and 6 Li (3 at 3.18 and 3 at 3.38 Å)", "Cd2": "3 P at 2.73 Å, 1 Sb at 2.88 Å and 6 Li (3 at 3.07 and 3 at 3.18 Å)", "Sb": "4 Li (3 at 2.82 and 1 at 2.89 Å) and 4 Cd (3 at 2.82 and 1 at 2.88 Å)", "P": "4 Li (1 at 2.61 and 3 at 2.74 Å) and 4 Cd (1 at 2.63 and 3 at 2.73 Å) [PLi₄Cd₄ cube]"}, "lowest_mixture_of_other_formulas": [{"formula": "LiCdP", "space_group": "F-43m", "share_of_atoms": 0.5, "formation_energy_eV_per_atom": -0.571, "structure_is_from": "OQMD"}, {"formula": "LiCdSb", "space_group": "F-43m", "share_of_atoms": 0.5, "formation_energy_eV_per_atom": -0.481, "structure_is_from": "OQMD"}], "energy_above_that_mixture_meV_per_atom": 35}, "structure": {"cell": {"a": 4.525, "c": 22.137}, "sites": [["Li", "3a", 0, 0, 0], ["Li", "3a", 0, 0, 0.488], ["Cd", "3a", 0, 0, 0.2368], ["Cd", "3a", 0, 0, 0.7484], ["Sb", "3a", 0, 0, 0.6185], ["P", "3a", 0, 0, 0.1179]], "relaxed_in": "r²SCAN", "before_relaxation": {"source": "a calculated one, made by putting other elements into a structure from the Materials Project or the Crystallography Open Database and relaxing it with the learned potential PET-OMat", "space_group": "R3m", "cell": {"a": 4.559, "c": 22.324}, "sites": [["Li", "3a", 0, 0, 0], ["Li", "3a", 0, 0, 0.4872], ["Cd", "3a", 0, 0, 0.2364], ["Cd", "3a", 0, 0, 0.748], ["Sb", "3a", 0, 0, 0.6177], ["P", "3a", 0, 0, 0.1175]]}}, "notes_on_the_results": {"notes": ["The values with spin–orbit coupling rest on a further run, with no atom moved. All the others leave it out. The states at the Fermi level that it has with the coupling are averaged over about 0.1 eV, and the mesh of k-points doesn't resolve so few.", "With a gap as narrow as this crystal's, r²SCAN can put the wrong valley lowest, as it does in Ge.", "Through its 1 P, Li1 shares corners with 3 Li (Li–P–Li 107°) and 4 Cd. Through its 3 P, Li2 shares edges with 3 Cd, and corners with 9 Li (Li–P–Li 107 to 112°) and 6 Cd. Through its 1 P, Cd1 shares corners with 4 Li and 3 Cd (Cd–P–Cd 107°). Through its 3 P, Cd2 shares edges with 3 Li, and corners with 6 Li and 9 Cd (Cd–P–Cd 107 to 112°). That count leaves out Sb.", "The formation energy is relative to bcc Li, hcp Cd, rhombohedral Sb and black P (measured enthalpies usually start from red P or else from white P, which lies higher).", "No moments survive from a start with parallel spins.", "The band gap is direct, at Γ.", "With spin–orbit coupling any gap is at most 0.01 eV.", "In r²SCAN, a gap as narrow as this crystal's is often half the real one, or less."]}, "run_times": {"relaxation_and_ground_state": ["The learned potential PET-MAD, first guess at the structure, which DFT may not use (6 atoms): 13 s on 4 vCPUs (AMD EPYC).", "r²SCAN single point, 5 runs (6 atoms): from 6 s (108 k-points, light settings) to 11 s (256 k-points) on 4 vCPUs (Intel Xeon), summing to 43 s.", "r²SCAN relaxation (6 atoms, 196 k-points, 5 steps): 17 s on 4 vCPUs (Intel Xeon).", "r²SCAN single point with band energies, 3 runs (6 atoms, 196 k-points): from 9 s (bands at 3 k-points) to 22 s (bands at 98 k-points) on 4 vCPUs (Intel Xeon), summing to 40 s.", "r²SCAN+SOC single point with band energies (6 atoms, 108 k-points, bands at 7 k-points): 18 s on 4 vCPUs (Intel Xeon).", "r²SCAN+SOC single point with density of states (6 atoms, 196 k-points, 1,568-point k-mesh for the density of states): 40 s on 16 vCPUs (Intel Xeon).", "Together these used 19 vCPU-minutes."]}}